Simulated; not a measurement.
{"formula": "Na2RuNbO6", "space_group": "P2_1/c", "property": "altermagnetism and spin splitting", "method": {"name": "r²SCAN", "program": "The DFT code and BoltzTraP2 26.3.1", "known_error": "Its classing of a given order agreed with a second analysis for all 137 antiferromagnets in our tests, and r²SCAN overstated the largest splitting by 40% in the one metal that we set against photoemission (Yang et al., arXiv:2405.12575)."}, "notes": ["The remaining notes are on the crystal's structure and ground state.", "Without a U, r²SCAN can turn an insulating oxide or halide with moments into a metal.", "r²SCAN can give a metal moments that are too large, or that the real one lacks, and can choose the wrong order."], "caution": "Some of these results are doubtful; see the notes after them.", "values": {"is_altermagnet": true, "largest_spin_moment_within_a_sphere_μB": 1.43, "wave_type": "d", "mean_splitting_in_the_top_1_eV_of_filled_states_eV": 0.014, "mean_splitting_in_the_bottom_1_eV_of_empty_states_eV": 0.007, "largest_splitting_in_those_filled_states_eV": 0.103, "largest_spin_polarisation_of_a_current_percent": null, "is_clearly_below_other_sorts_of_order": false, "best_other_order_less_best_altermagnet_meV_per_magnetic_atom": -4.2}, "structure": {"cell": {"a": 5.393, "b": 5.438, "c": 9.384, "beta": 125.05}, "sites": [["Na", "4e", 0.2464, 0.0275, 0.7498], ["Ru", "2a", 0, 0, 0], ["Nb", "2d", 0.5, 0, 0.5], ["O", "4e", 0.1742, 0.2122, 0.4685], ["O", "4e", 0.2566, 0.7072, 0.4682], ["O", "4e", 0.3093, 0.0121, 0.2472]], "relaxed_in": "r²SCAN", "starting_structure": "a calculated one from the Open Quantum Materials Database"}, "ground_state": {"method": "r²SCAN", "program": "dft", "energy_above_hull_meV_per_atom": 10, "magnetic_order": "antiferromagnetic"}, "notes_on_the_results": {"notes": ["These values belong to the calculated collinear order, which may well not be the real one, and another order would have others. With no atom moved, an order that alternates from cell to cell lies 4.2 meV per Ru lower than the order that the search found.", "In the calculated order, spins are parallel out to 5.39 Å, and opposed in 4/5 of the Ru–Ru pairs at 5.43 Å and in none at 7.66 Å. The real crystal's pattern can be another.", "It is an altermagnet, of d-wave type. No translation or inversion takes one spin's atoms to the other's, but a twofold screw rotation does. So the two spins' bands are split, with a sign that changes across two surfaces through Γ. Of the orders that were searched, the best that isn't an altermagnet lies 4.7 meV per Ru higher. That compares the best order of each sort on the structure and k-points of the search's rougher runs, and so leaves out what each gains by relaxing. The two oppose about the same shares of the near pairs of spins, so a list of orders by those shares may show them as one. An order that alternates from cell to cell is no altermagnet. For each of the 7 distinct ways to double the cell, the one that is most like this order was also run, with no atom moved from this order's own relaxed structure. The lowest of those, which alternates across the (110) planes, lies 4.2 meV per Ru lower. The energy that is given for the best other order counts the lowest of the doubled cells too.", "The splittings leave out spin–orbit coupling, and are between each band and the same band of the other spin at its k-point. A mean splitting is over a mesh of 1,009 k-points that is skewed to keep off the planes where symmetry allows no splitting. The largest splitting found in the top 1 eV of the filled states is 0.10 eV, between −0.89 and −0.79 eV from the Fermi level, at a point near k = (0.25, 0.12, −0.48). Bands are paired in order of energy, which understates a splitting where they cross. By BoltzTraP2, at 300 K and with one relaxation time for both spins, a current is polarised by 2% at most, which is less than the k-mesh resolves. The k-mesh may not resolve this, with under 0.05 states per eV per atom at the Fermi level. The figure isn't given as a value. Here k is in the reciprocal axes of the conventional cell.", "The remaining notes are on the crystal's structure and ground state.", "The ground state leaves out spin–orbit coupling, which is strong on Ru, and can change or remove the moments, and with them the order and any gap."]}, "run_times": {"this_property": ["r²SCAN single point with band energies (20 atoms, 392 k-points, bands at 504 k-points, spin-polarised): 53 s on 16 vCPUs (AMD EPYC).", "BoltzTraP2, band interpolation and Boltzmann transport for one spin (20 atoms, 4 bands, 436 irreducible k-points): 3 s on 16 vCPUs (AMD EPYC).", "r²SCAN single point, 8 runs (spin-polarised): from 21 s to 1.7 min (both of those: 40 atoms, 96 k-points) on 16 vCPUs, summing to 8.3 min.", "Together these used 2.5 vCPU-hours."]}}